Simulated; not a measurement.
{"formula": "SiC", "space_group": "F-43m", "property": "Raman spectrum", "method": {"name": "harmonic modes at Γ, from force constants, Born charges and Raman tensors by perturbation theory in r²SCAN, with Placzek's formula for a powder's areas at 532 nm and 300 K, off resonance", "program": "The DFT code, with our own scripts for the modes, their symmetries and their areas", "known_error": "In our tests on 40 insulators, half of 110 measured Raman lines were met within 1.4%, and nine in ten within 7%; the line of largest area was the one that is measured strongest in 8 of 10 crystals (whose spectra we took from memory), and no efficiency was set against a measured one."}, "notes": ["Stability away from Γ wasn't calculated.", "The remaining notes are on the crystal's structure and ground state.", "The gap in r²SCAN is typically 20 to 30% too narrow, by our tests."], "caution": "The crystal's structure or ground state is in some doubt; see the notes after the results.", "values": {"lines_allowed_by_symmetry": 1, "strongest_line_cm-1": 799, "strongest_line_percent_of_area": 100, "strongest_line_efficiency_1e-9_per_cm_per_sr": 91, "total_efficiency_1e-9_per_cm_per_sr": 91, "lines": [{"frequency_cm-1": 799, "symmetry": "T2", "area_percent_of_strongest": 100, "kinetic_energy_and_motion": "C 70%, Si 30%"}], "optical_modes_by_where_symmetry_allows_them": {"Raman and infrared": "T2"}, "mean_electronic_permittivity": 6.52}, "measured": ["The measured highest Raman-active phonon that isn't an LO mode is 795 cm⁻¹, by Raman spectroscopy, on a single crystal (Cheng et al., Nature Communications, 2022).", "A measured frequency includes anharmonicity, which a harmonic one leaves out, and a mode that the measurement doesn't see can lie higher.", "Measured: electronic permittivity 6.52.", "Measured: electronic permittivity 6.52 (3C, index squared extrapolated to zero photon energy, refractive index extrapolation)."], "structure": {"cell": {"a": 4.356}, "sites": [["Si", "4a", 0, 0, 0], ["C", "4c", 0.25, 0.25, 0.25]], "relaxed_in": "r²SCAN", "starting_structure": "a measured one from the Crystallography Open Database"}, "ground_state": {"method": "r²SCAN", "program": "dft", "energy_above_hull_meV_per_atom": 0, "magnetic_order": "none"}, "notes_on_the_results": {"notes": ["This crystal's measured lines, matched by symmetry and order, are as quoted by Lei et al. (PMC6062540).", "Polar modes are given at their transverse frequencies, with only the Raman area that is scattered near those. Their longitudinal and oblique waves scatter at other frequencies, up to 979 cm⁻¹, and are left out of the lines, the total and the shares.", "The remaining notes are on the crystal's structure and ground state.", "One structure of this formula that might lie lower, SiC (space group R3m, with 98 atoms in its primitive cell), went uncalculated, so the energy above the hull may be too low."]}, "run_times": {"this_property": ["r²SCAN DFPT Γ-point phonons, permittivity and Born charges with their ground state (2 atoms, 432 k-points, 576-point k-mesh for the field's response in a reduced basis): 23 s on 4 vCPUs (Intel Xeon).", "r²SCAN DFPT Raman tensors and χ⁽²⁾ with their ground state (2 atoms, 5×5×5 k-mesh, 12×12×12 k-mesh for the field's response in a reduced basis): 46 s on 16 vCPUs (Intel Xeon).", "Together these used 14 vCPU-minutes."]}}